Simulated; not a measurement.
{"material": "amorphous SiO₂/largely crystalline HfO₂ with an oxide layer of 75% Sc and 25% Zr", "family": "dipole layers between amorphous silica and largely crystalline hafnia", "design": {"dopant": "Sc", "codopant": "Zr", "share": 25}, "added_cations_1e14_per_cm2": {"Sc": 5.44, "Zr": 1.81}, "method": "Learned potentials made this structure. NEP89 quenched the two films, and PET-MAD relaxed them, and then, with every mass set to 25 u, melted the middle of the stack at 5000 K, held it at 3200 K for 4.5 ps, cooled it to 1400 K in 9 ps and then to 100 K, and relaxed it. r²SCAN at 500 eV (PAW, Γ point, dipole correction) then relaxed it for up to 12 steps, towards 0.12 eV/Å. Atoms tagged 0 stayed where the potentials put them, and those tagged 2 moved as one body. The undoped stacks' and crystalline oxides' values were calculated beforehand in the DFT code, with the same PAW files. A threshold shift is the vacuum step of a blank, which is the same stack with a layer of HfO₂, less this stack's.", "check_against_measurements": "This method missed its check: for six elements, differences between mean shifts were 0.32 V off, where 0.25 was allowed and predicting no change gives 0.44. That supports a large change's direction, and not its size. The other quantities are unchecked. Measured with Sc alone, in other stacks: −0.05 V for a whole film of its oxide, with fixed charge taken out (Adachi et al., ECS Transactions 11(4), 157, 2007). No measured shift was compared for Zr.", "limits": "There is no silicon channel, gate metal or fixed charge, and the layer was put at the interface by hand. The potentials have no explicit long-range electrostatics. PET-MAD's energies favour large dipoles more than r²SCAN's do, so it probably exaggerates differences between layers. The slab's free faces can set its gap. The melt's height is fixed by an assumed volume for each oxide, which the added thickness mostly repeats.", "note": "This is one small glass. Its step scatters from glass to glass by 0.6 to 1.2 V, depending on the layer, so only the mean of many is a prediction. A state's shares are as the DFT code divides it among the atoms, and another division would give other shares.", "zero_of_the_shifts": "The blank only adds HfO₂ to HfO₂, which should shift nothing, yet its vacuum step lies 0.26 ± 0.05 V from that of the stack with no layer, for an unknown cause. So the zero of these shifts is unsure by about that much, and those from the blank were mostly more negative than the measured ones. This layer's mean shift is negative from the blank and positive from the stack with no layer, so the calculation doesn't show which way it moves a threshold.", "threshold_shift_of_all_cells_V": {"mean": -0.124, "standard_error": 0.065, "cells": 127, "mean_from_the_stack_with_no_layer": 0.14}, "r2SCAN": {"vacuum_step_hafnia_less_silica_eV": -0.88, "slab_gap_eV": 3.332, "highest_filled_state_shares": {"O": 0.96, "Si": 0.0, "Hf": 0.04, "Sc": 0.0, "Zr": 0.0}, "lowest_empty_state_shares": {"O": 0.3, "Si": 0.0, "Hf": 0.17, "Sc": 0.16, "Zr": 0.37}, "threshold_shift_V": -0.397, "largest_force_left_eV_per_angstrom": 0.099, "dopants": {"Sc": {"effective_coordination_number": 4.25, "oxygen_bond_angstrom": 2.034, "share_of_its_oxygens_on_Si": 0.33, "share_of_its_oxygens_on_Hf": 0.57}, "Zr": {"effective_coordination_number": 4.75, "oxygen_bond_angstrom": 2.049, "share_of_its_oxygens_on_Si": 0.11, "share_of_its_oxygens_on_Hf": 0.78}}, "Si_O_Si_bridges": 44, "oxygens_on_one_Si": 8, "O_O_bonds": 0}, "structure_from_the_learned_potentials": {"cell_angstrom": [10.5, 10.5, 29.0], "elements": "O O O O O O Si O Si Si Si O O O O O Si Si Si O O O O O O Si Si Si O O O Si O O O O Si O O O O Si O O O O Si Si O O Si Si O O Si O O O O O Si Si Si Si O O O Si O O O Si O O Hf O O Hf Hf Hf O O O Hf O O O O Hf O O O Hf O O Hf O O O O Hf O Hf O O Hf O O O O O O Hf Hf Hf O Hf Hf O O O Hf Hf O Hf O O O Hf O Hf O O O O O O O O Hf Hf O O Hf O Sc O O O Sc O Sc O O O O Zr O Zr Sc Sc O O O Sc", "tags": "010001100100101110101101100111011110100001101111011100001100000110101010222211121121122122122121222111221222211122111111122211121211212121222211111111111111111111111", "positions_angstrom": [[2.609, 7.785, 8.283], [6.826, 5.423, 11.496], [5.663, 5.964, 8.5], [4.306, 8.141, 6.335], [8.296, 1.01, 6.172], [8.993, 7.286, 11.789], [8.608, 1.805, 11.962], [8.242, 5.737, 7.495], [5.286, 4.387, 8.434], [10.158, 4.148, 12.094], [10.488, 8.053, 6.449], [6.395, 3.799, 7.425], [2.38, 5.239, 14.844], [2.153, 3.563, 5.715], [5.545, 3.727, 9.887], [3.668, 1.377, 8.938], [1.351, 5.943, 13.771], [8.825, 5.439, 6.009], [1.288, 7.361, 9.098], [3.838, 4.085, 7.772], [5.349, 0.379, 10.575], [2.02, 7.182, 12.974], [0.274, 1.742, 6.005], [7.342, 2.783, 11.714], [5.197, 0.42, 13.075], [6.728, 1.001, 6.502], [0.624, 3.317, 6.249], [2.482, 1.628, 10.053], [7.903, 7.195, 9.593], [9.124, 1.311, 10.53], [6.477, 1.127, 8.13], [5.135, 0.606, 8.991], [1.061, 4.57, 12.853], [7.189, 9.07, 11.365], [5.014, 3.674, 12.428], [6.797, 8.0, 7.519], [0.912, 4.2, 9.329], [1.538, 8.068, 5.931], [9.853, 0.628, 8.199], [2.889, 5.972, 6.26], [6.051, 10.086, 6.078], [1.912, 8.552, 12.021], [2.01, 3.169, 9.944], [4.785, 4.361, 5.355], [3.137, 1.336, 11.535], [1.347, 5.748, 9.27], [4.251, 0.154, 11.768], [10.092, 0.304, 9.735], [9.567, 6.902, 5.711], [10.221, 4.206, 10.472], [8.406, 8.306, 10.653], [7.936, 6.201, 12.417], [9.976, 4.324, 5.679], [4.895, 9.647, 8.4], [7.15, 6.618, 8.312], [6.222, 2.207, 5.518], [0.912, 9.587, 12.728], [1.398, 8.034, 10.563], [7.487, 4.775, 5.246], [0.604, 3.731, 7.803], [3.409, 4.463, 6.238], [5.507, 8.925, 7.081], [6.265, 3.812, 5.804], [6.184, 3.921, 11.382], [3.427, 9.233, 11.863], [0.049, 7.833, 8.101], [9.897, 2.621, 12.592], [2.859, 7.511, 6.7], [8.96, 4.986, 12.751], [9.984, 9.557, 6.1], [9.553, 9.322, 10.125], [9.77, 0.587, 6.592], [8.892, 3.7, 21.74], [1.899, 8.951, 21.747], [7.142, 10.365, 22.225], [3.642, 1.305, 23.754], [0.219, 4.898, 19.772], [8.959, 10.074, 19.452], [2.25, 3.835, 19.019], [5.394, 2.452, 23.328], [10.42, 10.398, 17.672], [2.285, 5.653, 18.067], [3.647, 8.996, 23.705], [10.085, 1.881, 17.129], [6.186, 9.22, 15.117], [1.895, 6.229, 21.937], [7.145, 6.556, 23.749], [0.296, 10.35, 20.196], [7.144, 5.114, 22.224], [1.894, 3.701, 21.743], [4.126, 7.29, 16.124], [5.397, 3.698, 21.741], [3.643, 10.364, 22.229], [8.447, 4.285, 17.705], [8.894, 8.949, 21.743], [6.794, 3.603, 16.43], [0.145, 6.555, 23.752], [5.392, 0.977, 21.94], [7.144, 1.306, 23.75], [7.199, 5.032, 20.123], [9.573, 8.587, 16.813], [2.827, 3.446, 16.927], [8.893, 2.452, 23.325], [3.645, 3.747, 23.699], [5.487, 0.422, 17.685], [1.896, 7.7, 23.329], [1.894, 0.979, 21.939], [0.143, 1.307, 23.752], [3.646, 6.554, 23.75], [9.166, 1.766, 19.042], [2.861, 10.494, 17.074], [3.62, 4.898, 20.114], [0.144, 10.366, 22.228], [3.644, 5.114, 22.224], [8.597, 3.606, 19.587], [7.739, 4.691, 15.184], [5.434, 4.218, 19.604], [0.72, 6.782, 18.966], [5.094, 4.273, 15.251], [6.704, 2.624, 19.366], [7.94, 9.631, 17.719], [5.395, 7.701, 23.325], [1.894, 2.452, 23.327], [0.143, 8.997, 23.703], [5.423, 0.954, 19.568], [3.613, 0.092, 20.002], [8.773, 9.742, 15.263], [8.894, 0.976, 21.937], [1.842, 0.073, 19.014], [5.392, 8.949, 21.741], [7.022, 0.165, 16.295], [7.084, 10.444, 20.126], [5.395, 6.226, 21.935], [4.129, 2.596, 18.965], [7.141, 8.998, 23.7], [8.166, 1.889, 16.437], [7.144, 3.749, 23.702], [8.155, 7.134, 16.314], [0.141, 3.748, 23.699], [0.144, 5.116, 22.225], [8.895, 7.701, 23.328], [8.895, 6.228, 21.938], [1.952, 8.448, 18.459], [9.413, 5.398, 16.042], [0.859, 8.876, 15.599], [6.943, 9.663, 13.159], [3.206, 2.016, 14.812], [1.188, 0.621, 9.963], [10.475, 6.226, 14.542], [4.869, 2.445, 13.886], [5.789, 1.863, 15.664], [1.607, 3.157, 15.03], [7.114, 7.082, 13.537], [8.386, 0.602, 13.035], [9.699, 8.16, 18.976], [1.336, 2.026, 18.574], [3.782, 5.245, 16.391], [0.08, 6.715, 17.144], [2.554, 8.612, 16.569], [3.932, 1.691, 16.735], [6.43, 7.258, 15.349], [0.141, 3.76, 16.329], [5.516, 4.802, 17.663], [0.477, 1.43, 15.294], [10.386, 10.356, 14.217]]}, "structure_after_r2SCAN": {"cell_angstrom": [10.5, 10.5, 29.0], "elements": "O O O O O O Si O Si Si Si O O O O O Si Si Si O O O O O O Si Si Si O O O Si O O O O Si O O O O Si O O O O Si Si O O Si Si O O Si O O O O O Si Si Si Si O O O Si O O O Si O O Hf O O Hf Hf Hf O O O Hf O O O O Hf O O O Hf O O Hf O O O O Hf O Hf O O Hf O O O O O O Hf Hf Hf O Hf Hf O O O Hf Hf O Hf O O O Hf O Hf O O O O O O O O Hf Hf O O Hf O Sc O O O Sc O Sc O O O O Zr O Zr Sc Sc O O O Sc", "tags": "010001100100101110101101100111011110100001101111011100001100000110101010222211121121122122122121222111221222211122111111122211121211212121222211111111111111111111111", "positions_angstrom": [[2.609, 7.785, 8.283], [6.936, 5.428, 11.5], [5.663, 5.964, 8.5], [4.306, 8.141, 6.335], [8.296, 1.01, 6.172], [9.054, 7.295, 11.757], [8.58, 1.822, 12.028], [8.242, 5.737, 7.495], [5.286, 4.387, 8.434], [10.288, 4.097, 12.147], [10.488, 8.053, 6.449], [6.395, 3.799, 7.425], [2.823, 5.207, 14.737], [2.153, 3.563, 5.715], [5.565, 3.753, 9.893], [3.666, 1.354, 8.912], [1.696, 5.85, 13.715], [8.825, 5.439, 6.009], [1.288, 7.347, 9.085], [3.838, 4.085, 7.772], [5.39, 0.439, 10.562], [2.298, 7.052, 12.818], [0.274, 1.742, 6.005], [7.338, 2.833, 11.75], [5.165, 0.368, 13.061], [6.728, 1.001, 6.502], [0.624, 3.317, 6.249], [2.485, 1.618, 10.028], [7.929, 7.184, 9.577], [9.105, 1.261, 10.615], [6.477, 1.127, 8.13], [5.141, 0.609, 8.98], [1.238, 4.47, 12.863], [7.217, 9.063, 11.318], [5.034, 3.734, 12.437], [6.797, 8.0, 7.519], [0.945, 4.185, 9.33], [1.538, 8.068, 5.931], [9.853, 0.628, 8.199], [2.889, 5.972, 6.26], [6.051, 10.086, 6.078], [2.086, 8.451, 11.954], [2.075, 3.173, 9.908], [4.785, 4.361, 5.355], [3.13, 1.295, 11.501], [1.349, 5.738, 9.25], [4.272, 0.149, 11.719], [10.076, 0.313, 9.747], [9.567, 6.902, 5.711], [10.305, 4.146, 10.516], [8.437, 8.296, 10.632], [8.064, 6.18, 12.423], [9.976, 4.324, 5.679], [4.895, 9.647, 8.4], [7.15, 6.618, 8.312], [6.222, 2.207, 5.518], [1.17, 9.482, 12.764], [1.419, 8.015, 10.542], [7.487, 4.775, 5.246], [0.604, 3.731, 7.803], [3.409, 4.463, 6.238], [5.507, 8.925, 7.081], [6.265, 3.812, 5.804], [6.203, 3.976, 11.384], [3.564, 9.172, 11.72], [0.049, 7.833, 8.101], [9.9, 2.597, 12.641], [2.859, 7.511, 6.7], [9.142, 5.025, 12.766], [9.984, 9.557, 6.1], [9.585, 9.312, 10.104], [9.77, 0.587, 6.592], [9.406, 3.874, 21.754], [2.413, 9.125, 21.761], [7.657, 10.539, 22.239], [4.157, 1.479, 23.768], [0.768, 4.978, 19.784], [9.471, 10.158, 19.497], [2.783, 3.918, 19.014], [5.908, 2.626, 23.342], [10.964, 10.449, 17.726], [2.813, 5.718, 18.014], [4.162, 9.17, 23.719], [10.622, 1.932, 17.193], [6.704, 9.29, 15.135], [2.41, 6.404, 21.951], [7.659, 6.73, 23.764], [0.798, 10.505, 20.224], [7.658, 5.289, 22.238], [2.409, 3.876, 21.757], [4.698, 7.292, 16.136], [5.911, 3.872, 21.755], [4.158, 10.538, 22.243], [8.914, 4.364, 17.74], [9.408, 9.123, 21.758], [7.283, 3.624, 16.435], [0.66, 6.73, 23.766], [5.907, 1.152, 21.954], [7.659, 1.48, 23.764], [7.703, 5.172, 20.132], [10.066, 8.604, 16.918], [3.332, 3.482, 16.909], [9.407, 2.627, 23.339], [4.16, 3.921, 23.713], [6.071, 0.556, 17.7], [2.411, 7.874, 23.344], [2.409, 1.153, 21.953], [0.658, 1.481, 23.766], [4.16, 6.728, 23.764], [9.679, 1.867, 19.07], [3.433, 10.519, 17.126], [4.122, 5.04, 20.113], [0.658, 10.54, 22.242], [4.159, 5.289, 22.238], [9.083, 3.706, 19.621], [8.221, 4.729, 15.231], [5.938, 4.366, 19.604], [1.271, 6.832, 18.995], [5.578, 4.229, 15.222], [7.21, 2.757, 19.419], [8.455, 9.687, 17.765], [5.909, 7.876, 23.34], [2.409, 2.626, 23.342], [0.658, 9.171, 23.717], [5.95, 1.079, 19.578], [4.134, 0.232, 20.018], [9.407, 9.847, 15.38], [9.408, 1.15, 21.951], [2.357, 0.132, 19.058], [5.907, 9.124, 21.755], [7.616, 0.234, 16.265], [7.606, 10.593, 20.148], [5.909, 6.401, 21.949], [4.645, 2.729, 18.992], [7.656, 9.172, 23.714], [8.702, 1.964, 16.486], [7.659, 3.923, 23.716], [8.66, 7.205, 16.328], [0.656, 3.922, 23.713], [0.658, 5.29, 22.239], [9.409, 7.876, 23.342], [9.409, 6.402, 21.952], [2.518, 8.491, 18.538], [9.88, 5.429, 16.116], [1.462, 8.832, 15.722], [6.88, 9.697, 13.091], [3.72, 2.02, 14.855], [1.168, 0.65, 9.956], [10.894, 6.214, 14.571], [5.336, 2.45, 13.859], [6.332, 1.864, 15.614], [2.106, 3.163, 15.08], [7.267, 6.994, 13.59], [8.102, 0.737, 13.124], [10.268, 8.237, 19.046], [1.887, 2.085, 18.587], [4.273, 5.238, 16.311], [0.547, 6.733, 17.217], [3.176, 8.622, 16.68], [4.482, 1.723, 16.732], [6.887, 7.326, 15.447], [0.645, 3.8, 16.386], [5.987, 4.861, 17.625], [1.044, 1.458, 15.375], [11.112, 10.234, 14.469]]}, "run_times": ["melt and quench of 2 cells with the learned potential PET-MAD, 64 runs (165 atoms): 1,986 to 4,777 s each on 4 vCPUs (AMD EPYC, Intel Xeon).", "r²SCAN relaxation, 128 runs (165 atoms): 116 to 967 s each on 16 vCPUs (AMD EPYC, Intel Xeon).", "HSE06 single point, 4 runs (165 atoms): 430 to 681 s each on 16 vCPUs (AMD EPYC)."]}